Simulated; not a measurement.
{"formula": "Ca2V2O7(O2)", "space_group": "C2/c", "property": "vacancy", "of": {"defect": "V vacancy", "charge": 0}, "method": {"name": "r²SCAN supercell, relaxed in a fixed cell", "program": "dft", "known_error": "In 25 pure metals the vacancy's energy was 0.3 eV from the measured one on average and up to 1.1 eV off, and five vacancies other than O's in compounds with a gap were 0.2 to 1.1 eV too low; no alloy or metallic compound was checked, and of magnetic compounds only two oxides, whose O vacancies were 0.3 and 0.9 eV too high."}, "notes": ["It is in an antiferromagnetic supercell of 104 atoms that repeats every 10.7 Å.", "In the compound the chemical potential of V is at most its element's, and wherever it is lower, the vacancy costs less by as much.", "Only the neutral defect was calculated, though in a crystal with a gap a charged one may cost less.", "The remaining notes are on the crystal's structure and ground state.", "Where the moments lie on non-metals, the gap in r²SCAN can be far narrower than a hybrid functional's.", "r²SCAN can choose the wrong magnetic order, or give one to a crystal that really has none."], "caution": "The crystal's structure or ground state is in some doubt; see the notes after the results.", "values": {"formation_energy_with_its_atom_put_in_its_element_eV": 12.13, "the_same_with_no_atom_moved_eV": 17.22, "element_as": "bcc V (space group Im-3m)", "change_of_net_moment_muB": 1.0}, "structure": {"cell": {"a": 15.507, "b": 6.539, "c": 8.465, "beta": 114.43}, "sites": [["Ca", "8f", 0.2262, 0.0899, 0.298], ["V", "8f", 0.1206, 0.3845, 0.8524], ["O", "4e", 0, 0.5373, 0.25], ["O", "8f", 0.0368, 0.0988, 0.314], ["O", "8f", 0.1459, 0.2813, 0.0459], ["O", "8f", 0.1484, 0.2214, 0.7256], ["O", "8f", 0.2002, 0.4194, 0.3922]], "relaxed_in": "r²SCAN", "starting_structure": "a calculated one from the Alexandria database"}, "ground_state": {"method": "r²SCAN", "program": "dft", "energy_above_hull_meV_per_atom": 33, "magnetic_order": "antiferromagnetic", "kind_of_order_is_decided_in_this_method": false}, "notes_on_the_results": {"notes": ["Relaxing moves the nearest atoms: 4 O by between 1.04 Å inwards and 0.20 Å outwards. That counts only the distance from the site, and the whole move is up to 1.65 Å. The distances that shorten by 0.4 Å or more, to under 3.6 Å, are 2 O–O from 2.71 to 1.35 Å, 1 Ca–O from 4.23 to 2.93 Å, 1 Ca–O from 3.74 to 3.31 Å, 1 O–O from 2.69 to 2.23 Å, 1 O–O from 3.64 to 2.99 Å, 1 O–O from 3.69 to 3.24 Å and 1 more, which may include new bonds.", "The crystal's gap in r²SCAN is 2.61 eV, and the vacancy leaves 4.0 electrons in it, about 0.4 eV above the valence band, and 4.0 electrons in it, about 1.1 eV above the valence band, and 1.0 empty states in it, about 2.2 eV above the valence band. Further empty levels lie down to about 0.2 eV under the conduction band, and further filled levels lie up to about 0.3 eV above the valence band.", "A learned potential (PET-OMat) gave DFT its first guess. It also pushed the atoms around this vacancy to look for other minima, and the lowest that it reached in that way led DFT to a higher form. Ten further starting structures for DFT had a new bond or two between the vacancy's anions, or one anion moved into the empty site. Those gave no clearly lower form. Also relaxed: the same site from a starting structure with an anion in the empty site, 0.30 eV higher (its largest move is O's 1.61 Å, its shortest new contact is O–O at 1.31 Å and its highest filled level lies about 1.2 eV above the valence band); the same site from a pushed guess, 0.44 eV higher (its largest move is O's 1.28 Å, its shortest new contact is O–O at 1.33 Å and its highest filled level lies about 1.2 eV above the valence band); the same site from a starting structure with bonded anions, 0.90 eV higher (its largest move is O's 1.16 Å, its shortest new contact is O–O at 1.21 Å and its highest filled level lies about 1.0 eV above the valence band); the same site from a starting structure with bonded anions, 0.97 eV higher; the same site from a starting structure with bonded anions, 1.05 eV higher; the same site from a starting structure with bonded anions, 1.18 eV higher; the same site from a starting structure with bonded anions, 1.79 eV higher; the same site from a starting structure with an anion in the empty site, 3.29 eV higher; the same site from the undistorted crystal, 4.13 eV higher.", "The remaining notes are on the crystal's structure and ground state.", "The magnetic order is undecided, since the lowest states are too close to rank with confidence.", "The gap depends on the order: in r²SCAN and on the same k-points, another state, with a net moment of 2.0 μB per formula unit, has a gap that is 0.05 eV narrower."]}, "run_times": {"this_property": ["The learned potential PET-OMat, relaxations of a supercell with a vacancy (103 atoms, 1 defect position): 7.9 min on 16 vCPUs (AMD EPYC).", "r²SCAN relaxation in a fixed cell, 14 runs (4 k-points, spin-polarised): from 2.0 min (104 atoms, 7 steps) to 7.2 min (103 atoms, 25 steps) on 16 vCPUs (Intel Xeon), summing to 66 min.", "r²SCAN single point, 3 runs (spin-polarised): from 20 s (26 atoms, 48 k-points) to 3.0 min (103 atoms, 12 k-points) on 16 vCPUs (Intel Xeon), summing to 5.6 min.", "r²SCAN single point (26 atoms, 16 k-points, spin-polarised): 46 s on 4 vCPUs (Intel Xeon).", "Together these used 21 vCPU-hours.", "Its runs, timed or not, include those on the perfect crystal, but not any shared ones behind its element's energy."]}}